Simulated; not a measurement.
{"formula": "Ga3O3(PO4)", "space_group": "R3m", "property": "point defect", "of": {"defect": "Al on Ga's site"}, "method": {"name": "HSE06 supercell at one k-point, with the atoms held where r²SCAN left them after a search in PBEsol, and corrected for its size", "program": "VASP 6.6.1, with our DFT code for the band gap and the permittivities, and pydefect 0.10.1 for the correction", "known_error": "This sort of defect wasn't checked systematically, but donors' levels deeper than 0.1 eV were 0.3 eV from measured ones on average, and anion vacancies' 0.5 eV; it binds localised holes less deeply than our study in r²SCAN, by up to 2 eV in the widest gaps."}, "notes": ["Charges from +2 to −2 were calculated, in a supercell of 88 atoms whose images lie 10.2 Å apart. There, at one mean-value k-point, away from Γ, VASP relaxed 17 defect structures with PBEsol, and then, with r²SCAN, the best at each charge that the defect held. A relaxation stops, often at its first step in the second functional, once it is predicted to gain under 4 meV more in the first or 8 meV in the second, and that gain is counted. One that runs out of steps may have up to 50 meV left. The size correction (after Kumagai and Oba) uses a static permittivity of 7.6 to 9.4 by axis.", "An electron that might trap itself beside it wasn't sought.", "The remaining notes are on the crystal's structure and ground state.", "The gap in r²SCAN is typically 20 to 30% too narrow, by our tests."], "caution": "Some of these results are doubtful; see the notes after them.", "values": {"stable_charges": null, "transition_levels": null}, "structure": {"cell": {"a": 7.904, "c": 6.739}, "sites": [["Ga", "9b", 0.1299, 0.8701, 0], ["P", "3a", 0, 0, 0.5894], ["O", "3a", 0, 0, 0.8238], ["O", "9b", 0.207, 0.793, 0.772], ["O", "9b", 0.2265, 0.7735, 0.1965]], "relaxed_in": "r²SCAN", "starting_structure": "a measured one from the Crystallography Open Database"}, "ground_state": {"method": "r²SCAN", "program": "our DFT code", "energy_above_hull_meV_per_atom": 0, "magnetic_order": "none"}, "notes_on_the_results": {"notes": ["VASP then ran HSE06 on two of the defect's structures and on the perfect cell, with the atoms held. Those are the states that were stable in r²SCAN or might become so, and the hybrid hasn't tested any other charge. The valence-band top is the perfect cell's highest level, moved by r²SCAN's step from its k-point to the true top, and the gap of 5.4 eV is HSE06's by our DFT code.", "Its levels in HSE06 aren't settled, since the study in r²SCAN, with self-interaction taken out, traps a hole on it, and the hybrid binds it less than that study does, and by under 0.6 eV if at all, on a structure from that study.", "Counting from the valence-band top, the study from r²SCAN's energies, in the same gap, has (+1/0) at 1.09 eV. That study's energy at a charge of +1 isn't plain r²SCAN's, whose self-interaction tends to spread a carrier. The trapped hole's energy is taken from its orbital, as calculated in the same structure without that carrier.", "These further numbers aren't settled. By HSE06's own states, at +1 and 0, (+1/0) lies 0.41 eV above the valence-band top."]}, "run_times": {"this_property": ["Our DFT code, r²SCAN single point (11 atoms, 100 k-points): 9 s on 4 vCPUs (AMD EPYC).", "Our DFT code, HSE06 single point with band energies (11 atoms, 54 k-points, bands at 3 k-points): 27 s on 16 vCPUs (AMD EPYC).", "Our DFT code, r²SCAN single point with band energies (11 atoms, 160 k-points, bands at 4 k-points): 14 s on 4 vCPUs (AMD EPYC).", "Our DFT code, r²SCAN DFPT Γ-point phonons, permittivity and Born charges with their ground state (11 atoms, 100 k-points, further k-points of its own for the field's response): 19 s on 16 vCPUs (AMD EPYC).", "pydefect, finite-size charge corrections, 21 runs: 2 to 5 s each on 4 vCPUs, summing to 62 s.", "Its runs, timed or not, include those on the perfect crystal, and the semilocal search for the defect's structures."]}}